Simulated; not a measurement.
{"formula": "La9YIn2", "space_group": "P4/mmm", "property": "electric field gradients and quadrupole couplings", "method": {"name": "r²SCAN", "program": "dft", "known_error": "These runs use the DFT code's usual PAW data, as the ground state did."}, "notes": ["The gradients are for atoms at rest. Vzz is the tensor's principal value of largest size. A coupling is the size of eQVzz/h, for the isotope's tabulated quadrupole moment Q (Stone, IAEA, INDC(NDS)-0833, 2021). A site's number counts its element's sites in the structure's order.", "Spin–orbit coupling is left out, which can move the gradients at and beside In. In our tests it moved some heavy elements' by next to nothing, and Bi's in Bi₂Se₃ by over half.", "The gradients are those of the magnetic state, whose order, uneven filling of the orbitals or slight distortion can give a site a gradient or an asymmetry that the structure's symmetry forbids. Where it makes a site's atoms differ, the largest is given. An NQR line leaves out the hyperfine field of that order, which would split it.", "The remaining notes are on the crystal's structure and ground state.", "r²SCAN can give a metal moments that are too large, or that the real one lacks, and can choose the wrong order."], "caution": "Some of these results are doubtful; see the notes after them.", "structure": {"cell": {"a": 5.143, "c": 15.547}, "sites": [["La", "1a", 0, 0, 0], ["La", "2e", 0, 0.5, 0.5], ["La", "2g", 0, 0, 0.3372], ["La", "4i", 0, 0.5, 0.1748], ["Y", "1c", 0.5, 0.5, 0], ["In", "2h", 0.5, 0.5, 0.3392]], "relaxed_in": "r²SCAN", "starting_structure": "a calculated one from the Alexandria database"}, "values": {"sites": {"La1": {"Vzz_1e21_V_per_m2": 5.38, "asymmetry": 0.0, "isotope": "139La", "quadrupole_coupling_size_MHz": 26.8, "highest_NQR_line_MHz": 5.74}, "La2": {"Vzz_1e21_V_per_m2": 15.5, "asymmetry": 0.05, "isotope": "139La", "quadrupole_coupling_size_MHz": 77.0, "highest_NQR_line_MHz": 16.5}, "La3": {"Vzz_1e21_V_per_m2": 13.3, "asymmetry": 0.0, "isotope": "139La", "quadrupole_coupling_size_MHz": 66.1, "highest_NQR_line_MHz": 14.2}, "La4": {"Vzz_1e21_V_per_m2": 10.8, "asymmetry": 0.01, "isotope": "139La", "quadrupole_coupling_size_MHz": 53.6, "highest_NQR_line_MHz": 11.5}, "Y": {"Vzz_1e21_V_per_m2": -1.54, "asymmetry": 0.0}, "In": {"Vzz_1e21_V_per_m2": 0.96, "asymmetry": 0.0, "Vzz_axis": "along c", "isotope": "115In", "quadrupole_coupling_size_MHz": 18.0, "highest_NQR_line_MHz": 2.99}}}, "ground_state": {"method": "r²SCAN", "program": "dft", "energy_above_hull_meV_per_atom": null, "magnetic_order": "antiferromagnetic"}, "notes_on_the_results": {"notes": ["At In, a coarser mesh of k-points changes the gradient by 5%.", "At La1, La2, La3, La4 and Y, a coarser mesh of k-points may change the gradient by up to a quarter, or by 0.04 × 10²¹ V/m² where it is small.", "The remaining notes are on the crystal's structure and ground state.", "We don't give the energy above the hull, which is in doubt."]}, "run_times": {"this_property": ["r²SCAN single point with electric field gradients (24 atoms, 243 k-points, spin-polarised): 3.1 min on 16 vCPUs (Intel Xeon).", "r²SCAN single point with electric field gradients on a coarser k-mesh as a check (24 atoms, 147 k-points, spin-polarised): 5.2 min on 16 vCPUs (Intel Xeon).", "Together these used 2.2 vCPU-hours."]}}